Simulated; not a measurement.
{"formula": "Y3GaS6", "space_group": "Cmc2_1", "property": "point defect", "of": {"defect": "interstitial S"}, "method": {"name": "r²SCAN supercell at one k-point, searched from several starting structures in PBEsol, corrected for its size, and set against HSE06's band edges", "program": "VASP 6.6.1, with our DFT code for the band edges and the permittivity, and pydefect 0.10.1 for the correction", "known_error": "This sort of defect wasn't checked systematically, but donors' levels deeper than 0.1 eV were 0.4 eV from measured ones on average, and anion vacancies' 0.6 eV; formation energies were 0.5 eV off for Schottky and Frenkel pairs, nearly all in halides, and a like calculation of neutral oxygen vacancies was 0.8 eV off."}, "notes": ["Charges from +2 to −2 were calculated, in a supercell of 60 atoms whose images lie 10.7 Å apart. There, at one mean-value k-point, away from Γ, VASP relaxed 16 defect structures with PBEsol, and then, with r²SCAN, the best at each charge that the defect held. A relaxation stops, often at its first step in the second functional, once it is predicted to gain under 4 meV more in the first or 8 meV in the second, and that gain is counted. One that runs out of steps may have up to 50 meV left. The size correction (after Kumagai and Oba) uses a static permittivity of 12.3 to 13.3 by axis.", "The remaining notes are on the crystal's structure and ground state.", "The gap in r²SCAN is typically 20 to 30% too narrow, by our tests."], "values": {"host_band_gap_eV": 3.1, "stable_charges": [2, 0, -2], "transition_levels": [{"charges": "+2/0", "above_valence_band_eV": 0.8, "below_conduction_band_eV": 2.3}, {"charges": "0/-2", "above_valence_band_eV": 2.25, "below_conduction_band_eV": 0.85}], "formation_energy_with_fermi_level_at_valence_band_top_eV": {"+2": -0.33, "+1": 0.78, "0": 1.26, "-1": 3.85, "-2": 5.75}, "formation_energy_with_fermi_level_in_mid_gap_eV": 1.26, "growth_for_these_energies": {"favours_the_defect": "most", "chemical_potentials_from_elements_at_0_K_eV": {"S": 0.0}, "in_equilibrium_with": ["elemental S"]}, "opposite_growth": {"chemical_potentials_from_elements_at_0_K_eV": {"S": -1.1}, "in_equilibrium_with": ["solid Y₂S₃ (structure by analogy)", "solid GaS from the Materials Project"], "adds_to_formation_energy_eV": 1.1}, "capture_of_a_carrier": {"charge_before": -2, "captures": "hole", "zero_phonon_line_eV": 1.91, "relaxation_energy_eV": 0.93, "mean_phonon_energy_meV": null, "huang_rhys_factor": null, "classical_barrier_to_nonradiative_capture_eV": null, "emission_peak_if_radiative_eV": 0.97, "emission_width_at_300_K_eV": 0.53}}, "structure": {"cell": {"a": 10.694, "b": 13.287, "c": 6.451}, "sites": [["Y", "4a", 0, 0.0984, 0], ["Y", "8b", 0.185, 0.4002, 0.0875], ["Ga", "4a", 0, 0.2996, 0.6251], ["S", "4a", 0, 0.2832, 0.2758], ["S", "4a", 0, 0.459, 0.7691], ["S", "8b", 0.1626, 0.03, 0.2928], ["S", "8b", 0.1647, 0.2331, 0.8025]], "relaxed_in": "r²SCAN", "starting_structure": "a calculated one from the Materials Project"}, "ground_state": {"method": "r²SCAN", "program": "our DFT code", "energy_above_hull_meV_per_atom": 0, "magnetic_order": "none"}, "notes_on_the_results": {"notes": ["Aligned by the mean electrostatic potential, HSE06's valence-band top lies 0.39 eV below r²SCAN's, and its conduction-band bottom 0.19 eV above r²SCAN's, whose gap is 2.52 eV with the supercell's settings. Unless it is said below, a deep level stays put while those edges move, so its depth changes by that edge's shift.", "The level (+2/0) takes more than one electron at once (negative U), and there the charge +1 lies 0.32 eV higher. The level (0/−2) takes more than one electron at once (negative U), and there the charge −1 lies 0.34 eV higher.", "At a charge of −2, it has 1 Ga at 2.35 Å and 3 Y at 2.66 to 2.70 Å. At a charge of 0, it has 1 S at 2.04 Å, and one S atom has moved 1.1 Å away from it. At a charge of +2, it has 2 S at 2.10 Å.", "At a charge of −2 the defect can capture a hole from the valence-band top, which frees 1.91 eV. The atoms then rearrange, by 30.5 amu^½ Å in mass-weighted distance, and give 0.93 eV to phonons, so the emission peaks at 0.97 eV. Of that relaxation, 0.15 eV is the correction for the cell's size, mostly for the ions' polarisation beyond it. The motion and its forces are only those within the cell. An atom moves by 1.5 Å or more, so that distance is too long if a like site lies nearer. By the forces that set off that motion, the phonons' mean energy is 23 meV, and so the Huang–Rhys factor is 41. That makes the band 0.34 eV wide at half its height in the cold, and 0.53 eV at 300 K. The two states' parabolas cross 0.25 eV up, which is the classical barrier to capture without light. Any error in HSE06's gap passes into these energies. This capture is at the level (−1/−2), 1.91 eV above the valence-band top and 1.19 eV below the conduction-band bottom. That isn't among the levels above, since the state at a charge of −1 misses being stable by 0.34 eV where it comes nearest. In that state, with one unpaired electron and 48% of the atoms' spin on one Ga and one S, it has 1 S at 2.07 Å and 1 Ga at 2.46 Å, and one Ga atom has moved 0.9 Å away from it. One pair of parabolas doesn't describe so long a move, so the phonons' energy, the Huang–Rhys factor and the barrier can't be trusted. The hole is taken from its band's edge, though by this method it first traps itself in this crystal, by perhaps 0.28 eV, which would lower the zero-phonon line by as much. In our tests in GaN, this method's emission peaks were 0.15 to 0.9 eV too low.", "With the Fermi level less than 0.17 eV above the valence-band top, or less than 0.22 eV below the conduction-band bottom, its energy is below zero, so it would form until it had pushed the Fermi level back.", "Each charge's spin was chosen at a k-point that splits degenerate levels, and in PBEsol unless another came close there, so a higher one may be the true one. Only its likeliest places were calculated, so a lower one may have been missed. Only the nearest neighbours are listed, so longer bonds may be left out. HSE06 often makes so wide a gap too narrow, by a few tenths of an eV or, in the widest, by over 2 eV, so levels may lie further from one edge or both than is given, and one just inside the true gap may be missed. The edges' error also passes into the formation energies of charged states, and of those with a shallow or localised carrier."]}, "run_times": {"this_property": ["Our DFT code, r²SCAN single point (20 atoms, 24 k-points): 18 s on 4 vCPUs (AMD EPYC).", "Our DFT code, HSE06 single point with band energies (20 atoms, 36 k-points, bands at 3 k-points): 2.4 min on 32 vCPUs (AMD EPYC).", "Our DFT code, r²SCAN single point with band energies (20 atoms, 54 k-points, bands at 4 k-points): 39 s on 4 vCPUs (AMD EPYC).", "Our DFT code, r²SCAN DFPT Γ-point phonons, permittivity and Born charges with their ground state (20 atoms, 48 k-points, further k-points of its own for the field's response): 91 s on 16 vCPUs (AMD EPYC).", "pydefect, finite-size charge corrections, 24 runs: 2 to 4 s each on 4 vCPUs (AMD EPYC), summing to 58 s.", "Its runs, timed or not, include those on the perfect crystal, and any on an element, but not those behind its hull of competing phases."]}}